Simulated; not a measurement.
{"formula": "K2FeS2F", "space_group": "P-3m1", "property": "effective masses", "method": {"name": "r²SCAN without spin–orbit coupling or phonons, as the bare bands' conductivity masses, averaged over each edge's carriers at 300 K", "program": "The DFT code and BoltzTraP2 26.3.1"}, "notes": ["A carrier's mass is the harmonic mean over directions.", "The distance to the next band is the least at one k-point, among the states within 0.1 eV of the edge.", "The masses are averaged over magnetic domains.", "The moments are held in their order, which a real crystal may have lost at 300 K. Another order, even of nearly the same energy, can halve or double a heavy mass.", "Values are capped at 50 mₑ. A heavier mass is only rough, and the interpolation's noise can make it far too light.", "The magnetic cell is 4 times as large as the crystal's primitive cell. That folds the bands, so the next band can be the same one, brought from another wavevector.", "The remaining notes are on the crystal's structure and ground state.", "r²SCAN can choose the wrong magnetic order, or give one to a crystal that really has none."], "caution": "Some of these results are doubtful; see the notes after them.", "structure": {"cell": {"a": 3.699, "c": 20.514}, "sites": [["K", "1a", 0, 0, 0], ["K", "1b", 0, 0, 0.5], ["K", "2d", "1/3", "2/3", 0.1525], ["Fe", "2d", "1/3", "2/3", 0.6737], ["S", "2c", 0, 0, 0.2633], ["S", "2d", "1/3", "2/3", 0.3893], ["F", "2d", "1/3", "2/3", 0.9238]], "relaxed_in": "r²SCAN", "starting_structure": "a calculated one, made by putting other elements into a structure from the Materials Project or the Crystallography Open Database and relaxing it with the learned potential PET-OMat"}, "values": {"electron_mass_mₑ": 4.3, "electron_masses_by_direction_mₑ": {"in the ab plane": 2.9, "along c": "over 50"}, "electron_density_of_states_mass_mₑ": 9.3, "effective_density_of_conduction_states_at_300_K_per_cm3": 7.1e+20, "distance_to_the_next_conduction_band_of_its_spin_eV": 0.0, "hole_mass_mₑ": 2.8, "hole_masses_by_direction_mₑ": {"in the ab plane": 1.9, "along c": "over 50"}, "hole_density_of_states_mass_mₑ": 6.5, "effective_density_of_valence_states_at_300_K_per_cm3": 4.1e+20, "distance_to_the_next_valence_band_of_its_spin_eV": 0.0}, "ground_state": {"method": "r²SCAN", "program": "dft", "energy_above_hull_meV_per_atom": 147, "magnetic_order": "antiferromagnetic"}, "notes_on_the_results": {"notes": ["Electrons: 2.87 mₑ in the ab plane and over 620 along c, with a harmonic mean of 4.29. Their density-of-states mass, with all bands and valleys, is 9.31 mₑ. At the edge's own wavevector, the next band of its spin lies 0.01 eV higher. Among the states within 0.1 eV of the edge, that vertical distance falls to zero.", "Holes: 1.88 mₑ in the ab plane and over 1000 along c, with a harmonic mean of 2.82. Their density-of-states mass, with all bands and valleys, is 6.47 mₑ. At the edge's own wavevector, the next band of its spin lies 0.03 eV lower. Among the states within 0.1 eV of the edge, that vertical distance falls to zero.", "The gap of these bands, 0.76 eV, is well under HSE06's, 1.97, but HSE06 can overstate the gaps of such compounds, so either may be the nearer.", "The remaining notes are on the crystal's structure and ground state.", "In its magnetic order, a distortion strains the crystal by up to 0.6% and shifts atoms by up to 0.03 Å, which is averaged out in the structure that is given.", "Without a U, the gap in r²SCAN of a compound with moments on an open d shell can be several times too narrow."], "on_the_method": {"known_error": "We have no test on magnets or on bands as narrow as its electrons', whose masses depend strongly on the functional, and whose real carriers often hop as small polarons."}}, "run_times": {"this_property": ["r²SCAN single point with band energies, 9 runs (48 atoms, 40 k-points, spin-polarised): from 33 s (bands at 2 k-points) to 4.5 min (bands at 160 k-points) on 16 vCPUs, summing to 27 min.", "BoltzTraP2, band interpolation and Boltzmann transport (48 atoms, 44 bands, 389 irreducible k-points): 6 s on 4 vCPUs (AMD EPYC).", "Together these used 7.3 vCPU-hours."]}}